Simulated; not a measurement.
{"formula": "V3Si", "space_group": "Pm-3n", "property": "relaxed structure and ground state", "method": {"name": "AM05", "program": "VASP 6.6.1", "in_general": "The crystal is relaxed with density functional theory in VASP, a plane-wave PAW code, using AM05, a GGA functional, with spin. DFT starts from a learned potential's guess (PET-MAD or PET-OMat) where that lies near the starting structure, and from the starting structure too where the guess goes far. A few collinear magnetic orders are tried wherever a moment survives, and the relaxation keeps the starting symmetry unless such an order lowers it. All this is at 0 K, for perfectly ordered crystals, without zero-point energy, spin–orbit coupling, a Hubbard U or long-range dispersion forces. VASP gives the energies, forces and stresses, and our own optimiser moves the atoms and the cell, with the stress corrected for the finite cutoff."}, "structure": {"cell": {"a": 4.645}, "sites": [["V", "6c", 0.25, 0, 0.5], ["Si", "2a", 0, 0, 0]], "relaxed_in": "AM05", "starting_structure": "a measured one from the Crystallography Open Database", "before_relaxation": {"space_group": "Pm-3n", "cell": {"a": 4.732}, "sites": [["V", "6c", 0.25, 0, 0.5], ["Si", "2a", 0, 0, 0]]}}, "values": {"volume_Å3_per_atom": 12.52, "density_g_per_cm3": 6.0, "formation_energy_eV_per_atom": -0.54, "band_gap_eV": 0.0, "magnetic_order": "none"}, "measured": ["Measured at an unlisted temperature: a = 4.732 Å (Kitchingman et al., Journal of Applied Crystallography 12, 473, 1979; COD 2300555). The relaxed volume is 5.4% smaller."], "notes_on_the_results": {"notes": ["Relaxed V₃Si: space group Pm-3n, 8 atoms in the primitive cell, 12.52 Å³ per atom, 6.00 g/cm³", "Neighbours: V has 10 V (2 at 2.32 and 8 at 2.84 Å) and 4 Si at 2.60 Å. Si has 12 V at 2.60 Å [icosahedron].", "Formation energy: −0.540 eV per atom, from bcc V (space group Im-3m) and Si (space group Fd-3m).", "Magnetism: no moments. No lower state came from starting with parallel or opposed spins.", "Band gap (AM05): none, so it is a metal. The density of states at the Fermi level, averaged over about 0.1 eV, is 1.83 per eV per atom."]}, "run_times": {"this_calculation": ["VASP, AM05 single point, 6 runs (8 atoms): from 23 s (256 k-points, light settings) to 53 s (256 k-points, spin-polarised, light settings) on 16 vCPUs, summing to 3.9 min.", "VASP, AM05 single point, 3 runs (16 atoms, 128 k-points, spin-polarised, light settings): 92 s to 1.7 min each on 32 vCPUs (Intel Xeon), summing to 4.9 min.", "The learned potential PET-OMat, finite-difference Hessian to precondition DFT's relaxation (8 atoms): 12 s on 4 vCPUs (Intel Xeon).", "VASP, AM05 relaxation (8 atoms, 256 k-points, 3 steps): 48 s on 16 vCPUs (Intel Xeon).", "VASP, AM05 single point with band energies (8 atoms, 500 k-points, bands at 55 k-points): 43 s on 16 vCPUs (Intel Xeon).", "Together these used 4.1 vCPU-hours."]}}